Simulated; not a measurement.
{"formula": "RbGdBeSe3", "space_group": "Cmcm", "property": "effective masses", "method": {"name": "r²SCAN+rVV10 without spin–orbit coupling or phonons, as the bare bands' conductivity masses, averaged over each edge's carriers at 300 K", "program": "The DFT code and BoltzTraP2 26.3.1", "known_error": "We have no test on magnets, whose masses depend strongly on the functional."}, "notes": ["A carrier's mass is the harmonic mean over directions.", "The distance to the next band is the least at one k-point, among the states within 0.1 eV of the edge.", "Spin–orbit coupling on its heavy atoms can change the masses markedly.", "The moments are held in their order, which a real crystal may have lost at 300 K. Another order, even of nearly the same energy, can halve or double a heavy mass.", "The remaining notes are on the crystal's structure and ground state.", "The gap in r²SCAN+rVV10 is typically 20 to 30% too narrow, by our tests.", "r²SCAN+rVV10 can choose the wrong magnetic order, or give one to a crystal that really has none."], "values": {"electron_mass_mₑ": 0.91, "electron_masses_by_direction_mₑ": {"along a": 0.57, "along b": 1.2, "along c": 1.4}, "electron_density_of_states_mass_mₑ": 0.89, "effective_density_of_conduction_states_at_300_K_per_cm3": 2.1e+19, "distance_to_the_next_conduction_band_of_its_spin_eV": 0.09, "hole_mass_mₑ": 0.77, "hole_masses_by_direction_mₑ": {"along a": 0.28, "along b": 3.9, "along c": 8.0}, "hole_density_of_states_mass_mₑ": 1.6, "effective_density_of_valence_states_at_300_K_per_cm3": 5.3e+19, "distance_to_the_next_valence_band_of_its_spin_eV": 0.0}, "structure": {"cell": {"a": 4.051, "b": 14.943, "c": 10.888}, "sites": [["Rb", "4c", 0, 0.2616, 0.25], ["Gd", "4a", 0, 0, 0], ["Be", "4c", 0, 0.5428, 0.25], ["Se", "4c", 0, 0.9478, 0.25], ["Se", "8f", 0, 0.3773, 0.5779]], "relaxed_in": "r²SCAN+rVV10", "starting_structure": "a calculated one from the Open Quantum Materials Database"}, "ground_state": {"method": "r²SCAN+rVV10", "program": "dft", "energy_above_hull_meV_per_atom": 44, "magnetic_order": "antiferromagnetic"}, "notes_on_the_results": {"notes": ["The magnetic cell is twice as large as the crystal's primitive cell. That folds the bands, so the next band can be the same one, brought from another wavevector."]}, "run_times": {"this_property": ["r²SCAN+rVV10 single point with band energies, 6 runs (24 atoms, 72 k-points, spin-polarised): from 59 s (bands at 258 k-points) to 5.3 min (bands at 320 k-points) on 16 vCPUs, summing to 14 min.", "BoltzTraP2, band interpolation and Boltzmann transport (24 atoms, 40 bands, 698 irreducible k-points): 27 s on 4 vCPUs (AMD EPYC).", "Together these used 3.9 vCPU-hours."]}}